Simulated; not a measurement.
{"formula": "TiCuAg", "space_group": "P4/nmm", "property": "relaxed structure and formation energy", "method": {"name": "r²SCAN", "program": "dft", "known_error": "On alloys and other crystals with few anions or none in our tests, it missed measured formation enthalpies by 0.05 eV per atom and volumes by 1.5% on average. Its competing phases and elements may have used any of our builds. Put on one zero, their energies agreed within 0.13 meV per atom in nine of ten, but about one magnetic run in fifty ended in another state."}, "notes": ["A learned potential took the relaxation's first steps, and DFT finished it. No distortion of lower symmetry was looked for, except any that an order of spins or orbitals brings, so the crystal may be unstable against one.", "The hull is built from a list of measured and predicted phases of these elements, in the same method. Most of those were relaxed by a learned potential and then loosely by DFT, which in a few left the potential's cell as it was.", "In our tests the cohesive energies of 22 transition metals missed by 0.4 eV per atom on average, and a compound carries its elements' errors in proportion.", "The states at the Fermi level are averaged over about 0.1 eV.", "The formation energy is relative to ω-Ti (lower in r²SCAN than its usual form), fcc Cu and fcc Ag.", "Our list of phases has no other structure of this formula, so none was compared."], "values": {"formation_energy_eV_per_atom": -0.026, "energy_above_hull_meV_per_atom": 69, "cohesive_energy_eV_per_atom": 3.84, "band_gap_eV": 0.0, "states_at_fermi_level_per_eV_per_atom": 0.31, "unenhanced_sommerfeld_coefficient_mJ_per_K2_per_mol_of_atoms": 0.74, "density_g_per_cm3": 7.94, "volume_Å3_per_atom": 15.29, "magnetic_order": "none", "dimensions_of_bonding": 3, "is_polar": false, "nearest_neighbours_Å": {"Ti–Cu": 2.65, "Cu–Ag": 2.69}, "neighbours": {"Ti": "4 Cu at 2.65 Å and 8 Ti (4 at 2.80 and 4 at 2.94 Å)", "Cu": "4 Ti at 2.65 Å, 4 Ag at 2.69 Å and 4 Cu at 2.94 Å [cuboctahedron]", "Ag": "4 Cu at 2.69 Å and 8 Ag (4 at 2.91 and 4 at 2.94 Å)"}, "shortest_distances_of_other_pairs_Å": {"Ti–Ag": 3.36}, "lowest_mixture_of_other_formulas": [{"formula": "TiCu", "space_group": "P4/nmm", "share_of_atoms": 0.667, "formation_energy_eV_per_atom": -0.143, "structure_is_from": "the Materials Project"}, {"formula": "Ag", "share_of_atoms": 0.333}], "energy_above_that_mixture_meV_per_atom": 69}, "structure": {"origin_choice": 2, "cell": {"a": 2.939, "c": 10.625}, "sites": [["Ti", "2c", 0.25, 0.25, 0.0881], ["Cu", "2c", 0.25, 0.25, 0.757], ["Ag", "2c", 0.25, 0.25, 0.4041]], "relaxed_in": "r²SCAN", "before_relaxation": {"source": "a calculated one from the Alexandria database", "space_group": "P4/nmm", "origin_choice": 2, "cell": {"a": 2.983, "c": 10.616}, "sites": [["Ti", "2c", 0.25, 0.25, 0.0867], ["Cu", "2c", 0.25, 0.25, 0.7587], ["Ag", "2c", 0.25, 0.25, 0.4034]]}}, "notes_on_the_results": {"notes": ["No lower state came from starting with parallel spins."]}, "run_times": {"relaxation_and_ground_state": ["The learned potential PET-MAD, first guess at the structure, which DFT may not use (6 atoms): 15 s on 4 vCPUs (AMD EPYC).", "r²SCAN single point, 5 runs (6 atoms): from 6 s (392 k-points, light settings) to 10 s (392 k-points, spin-polarised, light settings) on 4 vCPUs (AMD EPYC), summing to 43 s.", "r²SCAN relaxation, 2 runs (6 atoms, 392 k-points): 10 s (2 steps) and 20 s (7 steps) on 4 vCPUs (AMD EPYC).", "r²SCAN relaxation (6 atoms, 972 k-points, 5 steps): 9 s on 16 vCPUs (AMD EPYC).", "r²SCAN single point with band energies (6 atoms, 484 k-points, bands at 241 k-points): 20 s on 4 vCPUs (AMD EPYC).", "Together these used 9.6 vCPU-minutes."]}}